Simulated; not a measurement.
{"formula": "Mg3As2", "space_group": "Ia-3", "property": "point defect", "of": {"defect": "Li on Mg's site"}, "method": {"name": "DD-RSH-CAM supercell at one k-point, with the atoms held where r²SCAN left them after a search in PBEsol, and corrected for its size", "program": "VASP 6.6.1, with our DFT code for the band gap and the permittivities, and pydefect 0.10.1 for the correction", "known_error": "Four deep acceptors' levels were 0.4 to 1.2 eV deeper than measured."}, "notes": ["Charges from +1 to −1 were calculated, in a supercell of 80 atoms whose images lie 12.4 Å apart. There, at one mean-value k-point, away from Γ, VASP relaxed ten defect structures with PBEsol, and then, with r²SCAN, the best at each charge that the defect held. A relaxation stops, often at its first step in the second functional, once it is predicted to gain under 4 meV more in the first or 8 meV in the second, and that gain is counted. One that runs out of steps may have up to 50 meV left. The size correction (after Kumagai and Oba) uses a static permittivity of 11.7.", "This Li has no valence electron left to give once the defect's charge is −1, so at +1 the further holes are on the host's atoms. Only the nearest neighbours are listed, so longer bonds may be left out.", "The remaining notes are on the crystal's structure and ground state.", "The gap in r²SCAN is typically 20 to 30% too narrow, by our tests."], "caution": "Some of these results are doubtful; see the notes after them.", "values": {"host_band_gap_eV": 2.32, "stable_charges": [1, 0, -1], "further_charges_may_be_stable": true, "transition_levels": [{"charges": "+1/0", "above_valence_band_eV": 0.04, "below_conduction_band_eV": 2.28}, {"charges": "0/-1", "above_valence_band_eV": 0.22, "below_conduction_band_eV": 2.1}]}, "structure": {"cell": {"a": 12.362}, "sites": [["Mg", "48e", 0.105, 0.1357, 0.6295], ["As", "8a", 0, 0, 0], ["As", "24d", 0.2722, 0, 0.25]], "relaxed_in": "r²SCAN", "starting_structure": "a calculated one from the Materials Project"}, "ground_state": {"method": "r²SCAN", "program": "our DFT code", "energy_above_hull_meV_per_atom": 0, "magnetic_order": "none"}, "notes_on_the_results": {"notes": ["VASP then ran DD-RSH-CAM on three of the defect's structures and on the perfect cell, with the atoms held. Those are the states that were stable in r²SCAN or might become so, and the hybrid hasn't tested any other charge. The valence-band top is the perfect cell's highest level, moved by r²SCAN's step from its k-point to the true top, and the gap of 2.3 eV is DD-RSH-CAM's by our DFT code. DD-RSH-CAM's share of exact exchange falls from 100% at short range to 14% at long range, which is the inverse of the crystal's electronic permittivity, and is half way between at 0.4 Å.", "As the Fermi level rises through the gap, the defect's charge goes from +1 to 0, then −1. (+1/0) lies 0.04 eV above the valence-band top and 2.28 eV below the conduction-band bottom. (0/−1) lies 0.22 eV above the valence-band top and 2.10 eV below the conduction-band bottom.", "Counting from the valence-band top, the study from r²SCAN's energies, in HSE06's gap of 2.1 eV, has (0/−1) at 0.23 eV. That puts (0/−1) 1.82 eV below HSE06's conduction-band bottom. That study's energy at a charge of 0 isn't plain r²SCAN's, whose self-interaction tends to spread a carrier. The trapped hole's energy is taken from its orbital, as calculated in the same structure without that carrier.", "At a charge of −1, it has 4 As at 2.59 to 2.73 Å, where Mg had 4 As at 2.61 to 2.71 Å. At a charge of 0, with one unpaired electron and 64% of the atoms' spin on one As, it has 4 As at 2.55 to 3.00 Å and 1 Mg at 3.09 Å, where Mg had 4 As at 2.61 to 2.71 Å, and lies 0.3 Å off the site. At a charge of +1, it has 4 As at 2.48 to 2.60 Å and 2 Mg at 2.80 to 3.03 Å, where Mg had 4 As at 2.61 to 2.71 Å, and lies 0.7 Å off the site, and 2 As atoms have moved 1.0 Å off their sites, and two As have formed a bond of 2.67 Å.", "No starting structure put a second hole into the first one's distortion, so a state with two may lie lower than any here, which would deepen its level or add one.", "The charge 0 is stable by only 0.09 eV, which is within this method's error, so it may not be stable at all. The level (+1/0) lies so near the valence-band top that the charge +1 may not be stable."]}, "run_times": {"this_property": ["Our DFT code, r²SCAN DFPT permittivity and Born charges with their ground state (40 atoms, 3×3×3 k-mesh, further k-points of its own for the field's response): 42 s on 16 vCPUs (AMD EPYC).", "Our DFT code, RPA@r²SCAN dielectric matrix at one q-point with its ground state (40 atoms, 1 k-point, 3,941 empty bands, 100 eV screening cutoff): 6.7 min on 16 vCPUs (Intel Xeon).", "Our DFT code, DD-RSH-CAM single point (40 atoms, 2×2×2 k-mesh): 2.0 min on 32 vCPUs (Intel Xeon).", "Our DFT code, r²SCAN single point (40 atoms, 3×3×3 k-mesh): 24 s on 4 vCPUs (Intel Xeon).", "Our DFT code, HSE06 single point (40 atoms, 2×2×2 k-mesh): 64 s on 32 vCPUs (Intel Xeon).", "Our DFT code, r²SCAN single point with band energies (40 atoms, 3×3×3 k-mesh, bands at 4 k-points): 10 s on 16 vCPUs (Intel Xeon).", "Our DFT code, r²SCAN DFPT Γ-point phonons, permittivity and Born charges with their ground state (40 atoms, 3×3×3 k-mesh, further k-points of its own for the field's response): 2.6 min on 16 vCPUs (AMD EPYC).", "pydefect, finite-size charge corrections, 18 runs: 2 to 4 s each on 4 vCPUs, summing to 43 s.", "Its runs, timed or not, include those on the perfect crystal, and the semilocal search for the defect's structures."]}}